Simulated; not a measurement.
{"formula": "PtAs2", "space_group": "Pa-3", "property": "effective masses", "method": {"name": "r²SCAN without spin–orbit coupling or phonons, as the bare bands' conductivity masses, averaged over each edge's carriers at 300 K", "program": "The DFT code and BoltzTraP2 26.3.1"}, "notes": ["The distance to the next band is the least at one k-point, among the states within 0.1 eV of the edge.", "Spin–orbit coupling on its heavy atoms can change the masses markedly.", "Coordinates of k are in the reciprocal axes of the conventional cell."], "caution": "Some of these results are doubtful; see the notes after them.", "values": {"electron_mass_mₑ": 0.13, "electron_density_of_states_mass_mₑ": 0.44, "effective_density_of_conduction_states_at_300_K_per_cm3": 7.4e+18, "conduction_bottom_at": "R", "distance_to_the_next_conduction_band_eV": 0.0, "hole_mass_mₑ": 0.21, "hole_density_of_states_mass_mₑ": 1.2, "effective_density_of_valence_states_at_300_K_per_cm3": 3.5e+19, "valence_top_at": "near k = (0.37, 0.37, 0)", "distance_to_the_next_valence_band_eV": 0.53}, "structure": {"cell": {"a": 6.009}, "sites": [["Pt", "4a", 0, 0, 0], ["As", "8c", 0.384, 0.384, 0.384]], "relaxed_in": "r²SCAN", "starting_structure": "a measured one from the Crystallography Open Database"}, "ground_state": {"method": "r²SCAN", "program": "dft", "energy_above_hull_meV_per_atom": 0, "magnetic_order": "none"}, "notes_on_the_results": {"notes": ["Four bands meet at the conduction bottom.", "The gap of these bands, 0.36 eV, is well under HSE06's with spin–orbit coupling, 0.64, so a light band's mass is probably too light.", "The remaining notes are on the crystal's structure and ground state.", "In r²SCAN, a gap as narrow as this crystal's is often half the real one, or less."], "on_the_method": {"known_error": "These bands' gap is far from HSE06's, which our tests don't cover, and a light band's mass can then be off by a factor of two or more."}}, "run_times": {"this_property": ["r²SCAN single point with band energies, 2 runs (12 atoms, 5×5×5 k-mesh): 5 s (bands at 1 k-point) and 9 s (bands at 22 k-points) on 4 vCPUs (AMD EPYC).", "r²SCAN single point with band energies, 5 runs (12 atoms, 5×5×5 k-mesh): from 6 s (bands at 128 k-points) to 31 s (bands at 320 k-points) on 16 vCPUs, summing to 98 s.", "BoltzTraP2, band interpolation and Boltzmann transport (12 atoms, 6 bands, 603 irreducible k-points): 12 s on 4 vCPUs (Intel Xeon).", "Together these used 28 vCPU-minutes."]}}